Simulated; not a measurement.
{"step": "CH3C(CH)C(CH2)CH2* + O* → CH3C(C)C(CH2)CH2* + OH*", "face": "Ru(10-15)", "about": "Part of a network of reactions for the thermal atomic layer deposition of Ru on itself. The slab was cut from the crystal at rev-vdW-DF2's lattice (a = 2.711, c = 4.276 Å), and is 7.2 Å thick, with its lowest 50% of atoms held. It has narrow (0001) terraces, between steps of both close-packed sorts. In rev-vdW-DF2's tests of this slab with Cl, CO and an adatom, a finer k-mesh than the energies' moved an energy of adsorption by up to 0.01 eV (0.6%), a wider cell (where the site was the same) by 0.01 eV (0.6%), and more held layers by 0.13 eV (7.0%), where the percentages are of those energies' mean size.", "method": "Plane-wave PAW DFT in our DFT code. rev-vdW-DF2 made the structures and vibrations, from starts that learned potentials proposed, and r²SCAN+rVV10, optB88-vdW and RPBE are single points on those structures. optB88-vdW is close kin to rev-vdW-DF2, so their agreement shows little, and RPBE has no dispersion, so it binds large fragments too weakly. A star marks what is adsorbed. Each fragment is alone in its cell on a clean face, where a film that grows is crowded and rough. Energies are electronic, with no zero-point energy unless they say so. The slab is Ru80, with its lowest 40 atoms held, in a cell of 1.35 nm² by 25 Å, with a dipole correction. Its k-mesh is 2×2 shifted for structures and 3×3 for energies, which are extrapolated from a Gaussian smearing of 0.2 eV. Each energy had a search for lower electronic states. rev-vdW-DF2's also tested for a magnet, and the other methods have spin only where it found one. Wavenumbers are with the slab held still, so by the reduced mass the stretch of a bond to one of its atoms is too low, by up to about half where that atom is much the lighter. Reactants and products are each at their lowest found, and apart, from runs that aren't among those timed here. Atoms count as bonded within 1.22 times the sum of their covalent radii plus 0.1 Å, and hollows of different stacking aren't told apart.", "search": "The learned potential PET-MAD began 18 scans and 40 guesses with the bonds half made, and refined the lowest, which it also tried at 24 other places. Another learned potential climbed from 32 copies of the lowest tops. DFT tried 3 of the lowest paths, and a lower one may exist. Moves between sites and conformers are taken to be faster than the step. One calculator jumped between all these structures, which is the likely cause of any warning on its trajectory's energy.", "known_errors": ["Against 15 barriers of small molecules on Ru, Rh, Ir and NiAl, derived from measurements (three are those of functionals that match molecular beams, one of them RPBE), the mean absolute error was 0.41 eV (46% of the mean size) in rev-vdW-DF2, 0.50 (55%) in r²SCAN+rVV10, 0.35 (39%) in optB88-vdW and 0.16 (18%) in RPBE. On average rev-vdW-DF2 put the 7 from the gas 0.56 eV (77%) too low, the 5 splittings on the surface 0.29 eV (31%) too low and the 3 recombinations 0.28 eV (22%) too high. In rev-vdW-DF2, 29 differences between them of over 0.2 eV (0.87 on average) were 58% off, and 86% had the right sign. So rev-vdW-DF2 missed our pass mark (0.2 eV and 25%, with differences under 50% off and 85% right in sign). RPBE met it. Trends between faces are barely tested. No measured case had a halogen, a precursor or a large ligand, or was on Mo or a silicide.", "A random 162 steps were searched again on PET-MAD alone, about three times as hard and from another seed. In rev-vdW-DF2 its top was over 0.1 eV lower (about 14% of a typical barrier) in 24, and that much higher in 11. Only 10 of the lower ones were converged saddles that lead to the products, and those were at most 0.5 eV lower.", "As a test of the program alone, VASP made r²SCAN+rVV10 single points on the same structures for 1099 steps of smaller fragments without spin. Its barriers differed from our DFT code's by a mean 0.004 eV (0.6% of their mean size), and by at most 0.03."], "outcome": "The top is a saddle that was converged on DFT's forces, with a negative curvature along its mode. DFT relaxations from its two sides gave the structures before and after it. Those could stop at 0.05 eV/Å, so either may be a shelf and no true minimum.", "top_above_the_reactants_eV": {"rev-vdW-DF2": 1.02, "r²SCAN+rVV10": 1.09, "optB88-vdW": 1.04, "RPBE": 1.21, "range": "0.19 eV, 17% of their mean size (0.07 eV without RPBE)"}, "reaction_energy_eV": {"rev-vdW-DF2": -0.25, "r²SCAN+rVV10": -0.3, "optB88-vdW": -0.23, "RPBE": -0.16, "range": "0.14 eV, 60% of their mean size (0.07 eV without RPBE)", "signs": "agree"}, "rates": {"about": "By transition-state theory, at kT/h over the highest in free energy of the top and the two sides, with no tunnelling, diffusion or count of equivalent paths. Where two fragments meet, a constant is per site, and is to be multiplied by both coverages. The adsorbate's atoms vibrate harmonically on a rigid slab, with imaginary modes and those under 50 cm⁻¹ raised to that, which understates the entropy of what is loosely bound.", "°C": [200, 300, 400], "forward": {"rev-vdW-DF2_zero_point_change_to_the_top_eV": -0.16, "rev-vdW-DF2_prefactor_over_the_top_at_300_°C_per_s": "6.4e+12", "log10_rate_constant_per_s": {"rev-vdW-DF2": [3.6, 5.3, 6.4], "r²SCAN+rVV10": [2.8, 4.6, 5.9], "optB88-vdW": [3.3, 5.0, 6.3], "RPBE": [1.5, 3.6, 5.0], "range": [2.1, 1.7, 1.4], "range_without_RPBE": [0.8, 0.7, 0.5]}}, "backward": {"rev-vdW-DF2_zero_point_change_to_the_top_eV": -0.14, "rev-vdW-DF2_prefactor_over_the_top_at_300_°C_per_s": "1.7e+12", "log10_rate_constant_per_s": {"rev-vdW-DF2": [0.3, 2.4, 3.8], "r²SCAN+rVV10": [-1.1, 1.2, 2.8], "optB88-vdW": [0.2, 2.3, 3.8], "RPBE": [-0.8, 1.5, 3.1], "range": [1.4, 1.2, 1.0], "range_without_RPBE": [1.4, 1.2, 1.0]}}}, "in_rev-vdW-DF2": {"apart": {"CH3C(CH)C(CH2)CH2*": "C to 3 Ru; C to 1 Ru (×3)", "O*": "O to 2 Ru", "CH3C(C)C(CH2)CH2*": "C to 3 Ru; C to 1 Ru (×3); C to 2 Ru", "OH*": "O to 2 Ru"}, "along_the_path": {"before": {"eV_against_the_top_on_the_structures_mesh": -0.65, "parting_C1–H2_Å": 1.11, "forming_H2–O15_Å": 2.56, "bonded": "C to 3 Ru; C to 1 Ru (×4); O to 2 Ru"}, "top": {"eV_against_the_top_on_the_structures_mesh": 0.0, "parting_C1–H2_Å": 1.37, "forming_H2–O15_Å": 1.32, "bonded": "C to 3 Ru; C to 1 Ru (×3); O to 2 Ru"}, "after": {"eV_against_the_top_on_the_structures_mesh": -0.74, "parting_C1–H2_Å": 2.63, "forming_H2–O15_Å": 0.98, "bonded": "C to 3 Ru; C to 1 Ru (×3); O to 2 Ru"}}, "at_the_top": {"bonds_to_the_slab_Å": {"C1–Ru(s)": [2.02, 2.21, 2.23], "C3–Ru(s)": [2.19], "C9–Ru(s)": [2.12], "C12–Ru(s)": [2.15], "O15–Ru(s)": [1.98, 2.04]}, "own_bonds_Å": {"C1–H2": 1.37, "C1–C3": 1.45, "C3–C4": 1.51, "C3–C8": 1.48, "C8–C9": 1.45, "C8–C12": 1.46}, "bader_charge_e": -1.4, "bader_charges_e": {"C1": -0.56, "C3": -0.08, "C4": 0.02, "C8": -0.06, "C9": -0.17, "C12": -0.17, "O15": -0.92}, "work_function_eV": {"clean": 4.87, "with_it": 4.56}, "d_band_centre_of_the_bonded_atoms_when_clean_eV": -1.42, "largest_move_of_a_slab_atom_Å": 0.12, "wavenumbers_cm-1": "1504i 111 124 152 166 229 236 292 330 344 392 403 416 465 530 548 593 621 637 680 733 860 908 924 953 976 985 994 1081 1136 1210 1266 1285 1335 1390 1397 1405 1420 2850 2940 2960 2970 3013 3054 3061", "structure_Å": "C1 0.00 0.00 0.48; H2 1.14 0.71 0.77; C3 -0.28 -1.15 1.32; C4 0.85 -1.85 2.05; H5 0.66 -2.92 2.17; H6 0.99 -1.40 3.04; H7 1.79 -1.73 1.48; C8 -1.67 -1.43 1.76; C9 -2.59 -0.34 2.01; H10 -3.47 -0.60 2.62; H11 -2.13 0.62 2.26; C12 -2.09 -2.81 2.00; H13 -1.31 -3.53 2.23; H14 -2.97 -2.91 2.66; O15 2.27 1.33 1.07; Ru(s) 1.11 -0.03 -1.45; Ru(s) -1.22 1.10 -0.70; Ru(s) -0.90 -1.62 -0.72; Ru(s) -3.28 -0.46 0.01; Ru(s) -2.91 -3.20 0.05; Ru(s) 3.03 2.85 -0.07; Ru(s) 3.43 0.24 -0.11"}}, "run_times": ["a search for a fragment's poses with the learned potential PET-MAD (94 atoms): 1,000 s on 16 vCPUs (Intel Xeon).", "a search for a step's saddles with the learned potential PET-MAD (95 atoms): 3,632 s on 16 vCPUs (Intel Xeon).", "rev-vdW-DF2 search for a saddle and its ends in our DFT code, with the learned potential PET-MAD choosing the steps, 2 runs (95 atoms): 631 to 727 s each on 16 vCPUs (AMD EPYC).", "rev-vdW-DF2 relaxation of a slab in our DFT code (80 atoms): 45 s on 16 vCPUs (AMD EPYC).", "rev-vdW-DF2 single point on a slab in our DFT code, with a search for lower electronic states, 3 runs (80 to 95 atoms): 31 to 998 s each on 16 vCPUs (AMD EPYC, Intel Xeon).", "r²SCAN+rVV10 single point on a slab in our DFT code, with a search for lower electronic states, 2 runs (80 to 95 atoms): 170 to 270 s each on 16 vCPUs (AMD EPYC).", "optB88-vdW single point on a slab in our DFT code, with a search for lower electronic states, 2 runs (80 to 95 atoms): 45 to 143 s each on 16 vCPUs (AMD EPYC, Intel Xeon).", "RPBE single point on a slab in our DFT code, with a search for lower electronic states, 2 runs (80 to 95 atoms): 39 to 59 s each on 16 vCPUs (AMD EPYC).", "searches for saddles and their ends with a learned potential, and not DFT (95 atoms): 22 s on one shared H100.", "rev-vdW-DF2 force constants of an adsorbate by finite differences in our DFT code, 3 runs (95 atoms): 800 to 2,074 s each on 16 vCPUs (AMD EPYC, Intel Xeon)."]}